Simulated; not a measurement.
{"formula": "SrYAuTe3", "space_group": "Pnma", "property": "electric field gradients and quadrupole couplings", "method": {"name": "r²SCAN+rVV10", "program": "dft", "known_error": "These runs use's own PAW data, which differ from the ground state's."}, "notes": ["The gradients are for atoms at rest. Vzz is the tensor's principal value of largest size. A coupling is the size of eQVzz/h, for the isotope's tabulated quadrupole moment Q (Stone, IAEA, INDC(NDS)-0833, 2021). A site's number counts its element's sites in the structure's order.", "Spin–orbit coupling is left out, which can move the gradients at and beside Au and Te. In our tests it moved some heavy elements' by next to nothing, and Bi's in Bi₂Se₃ by over half.", "The remaining notes are on the crystal's structure and ground state.", "Without spin–orbit coupling, a narrow gap in r²SCAN+rVV10 of a compound of Sb, Te, Hg or Tl can be too wide as well as too narrow.", "With spin–orbit coupling a gap in r²SCAN+rVV10 is usually too narrow, so it needn't be nearer the real one than the gap without."], "caution": "Some of these results are doubtful; see the notes after them.", "values": {"sites": {"Sr": {"Vzz_1e21_V_per_m2": 1.21, "asymmetry": 0.88, "isotope": "87Sr", "quadrupole_coupling_size_MHz": 8.89, "highest_NQR_line_MHz": 1.38}, "Y": {"Vzz_1e21_V_per_m2": 1.97, "asymmetry": 0.49}, "Au": {"Vzz_1e21_V_per_m2": -7.24, "asymmetry": 0.25, "Vzz_axis": "towards a neighbouring Te", "isotope": "197Au", "quadrupole_coupling_size_MHz": 95.8, "highest_NQR_line_MHz": 48.4}, "Te1": {"Vzz_1e21_V_per_m2": 32.8, "asymmetry": 0.09}, "Te2": {"Vzz_1e21_V_per_m2": -18.0, "asymmetry": 0.27}, "Te3": {"Vzz_1e21_V_per_m2": 17.3, "asymmetry": 0.1}}}, "structure": {"cell": {"a": 11.435, "b": 4.348, "c": 14.597}, "sites": [["Sr", "4c", 0.2235, 0.25, 0.013], ["Y", "4c", 0.4701, 0.25, 0.2454], ["Au", "4c", 0.2519, 0.25, 0.7191], ["Te", "4c", 0.0736, 0.25, 0.5984], ["Te", "4c", 0.2238, 0.25, 0.3382], ["Te", "4c", 0.4614, 0.25, 0.6133]], "relaxed_in": "r²SCAN+rVV10", "starting_structure": "a calculated one from the Open Quantum Materials Database"}, "ground_state": {"method": "r²SCAN+rVV10", "program": "dft", "energy_above_hull_meV_per_atom": 11, "magnetic_order": "none"}, "notes_on_the_results": {"notes": ["By Löwdin's projections in the DFT code, Au's d orbitals hold 9.75 electrons, and dxy + dx²−y² − (dxz + dyz)/2 − dz² is +0.03, with z along the axis of Vzz. These counts move charge from anions to cations, so they compare only between sites with like neighbours, and to about 0.03 electron. A positive imbalance makes Vzz more positive, but uneven p orbitals, which aren't counted, often outweigh it.", "The gradient at Au is less sure than the known error says. Those of linear gold(I) were 11 to 38% too small, and those of square-planar gold(III) up to 1.9 mm/s off, most of all where the measured one is near zero.", "Where the asymmetry is near 1, Vzz's sign and axis say little.", "The remaining notes are on the crystal's structure and ground state.", "The ground state's band edges weren't searched for again with spin–orbit coupling, so its gap with that may be too wide."]}, "run_times": {"this_property": ["r²SCAN+rVV10 single point with electric field gradients (24 atoms, 60 k-points): 4.2 min on 4 vCPUs (Intel Xeon).", "r²SCAN+rVV10 single point (24 atoms, 60 k-points): 63 s on 16 vCPUs (Intel Xeon).", "Together these used 34 vCPU-minutes."]}}